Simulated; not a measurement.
{"title": "Later ligand exchange, on amorphous InGaZnO₄ with 6.9 OH per nm²: first ZrCl₄ binds at O–H and loses Cl as HCl; and in this step the grafted group loses Cl as HCl to another O–H", "sort": "later ligand exchange", "process": "Steps of this sort occur in a precursor's half-cycle of atomic layer deposition. These molecules and this surface are one of many combinations that were calculated for comparison, and need not be a working process.", "equation": "O–H* + O–ZrCl₃* → (O)₂ZrCl₂* + HCl", "notation": "A star marks what is bound to the surface. The atoms before a grafted atom count the surface's hydrogens that its ligands have taken, and it may be bonded to more.", "surface": "amorphous InGaZnO₄ with 6.9 OH per nm², carrying the product of O–H* + ZrCl₄ → O–ZrCl₃* + HCl. Its Zr atom is bonded to one O and one OH of the face's own", "molecules": ["ZrCl₄, zirconium tetrachloride", "HCl, hydrogen chloride"], "series": [{"series": "on several surfaces: first ZrCl₄ binds at X–H and loses Cl as HCl; and in this step the grafted group loses Cl as HCl to another X–H", "what_changes": "the surface", "here": "amorphous InGaZnO₄ with 6.9 OH per nm²"}, {"series": "on amorphous InGaZnO₄ with 6.9 OH per nm²: first MCl₄ binds at O–H and loses Cl as HCl; and in this step the grafted group loses Cl as HCl to another O–H", "what_changes": "the central atom M", "here": "Zr"}, {"series": "on amorphous InGaZnO₄ with 6.9 OH per nm²: first ZrL₄ binds at O–H and loses L as HL; and in this step the grafted group loses L as HL to another O–H", "what_changes": "the ligand L", "here": "Cl"}, {"series": "on amorphous InGaZnO₄ with 6.9 OH per nm²: ZrCl₄ loses one Cl after another, the first as it arrives from the gas", "what_changes": "the number of ligands already lost", "here": 1}], "method": {"slab": "The slab was cut from a glass that the learned potential PET-MAD-S 1.6 quenched from the melt, and that r²SCAN+rVV10 relaxed to zero stress. Its lower part is held, and carries three split water molecules. That potential placed the water, and annealed the slab, and r²SCAN+rVV10 then chose among several forms. This is one patch of 1.2 nm² of one glass, whose sites differ from each other and from other patches'. For this record DFT relaxed all but the 49 held atoms of the slab's 108 (Ga₁₂In₁₂Zn₁₂ZrH₁₃O₅₅Cl₃), in a periodic cell of 10.83 by 10.76 Å at 88° (1.16 nm²) that is 27.5 Å high.", "dft": "Plane-wave PAW DFT in our DFT code, with a cutoff of 540 eV (around which the plane waves fade out), the Γ point alone, Gaussian smearing of 0.01 eV and a dipole correction. Each gas is one molecule in a box, at the same cutoff. Structures were converged on r²SCAN+rVV10's own forces, to 0.03 eV/Å unless a doubt says otherwise, by our optimiser, in which a learned potential only chooses the next point. Each energy is then a single point with a search for lower electronic states, magnetic ones included. The values in HSE06-D3(BJ), rev-vdW-DF2, RPBE and ωB97M-V are such single points on r²SCAN+rVV10's structures, and not those methods' own minima or saddles. RPBE has no dispersion term, so can put a state that dispersion binds, as it does a large adsorbed molecule, far too high. The values on a finer k-mesh are single points on the same structures. VASP 6.6.1 repeated r²SCAN+rVV10's single points, with its own PAW datasets and a cutoff of 600 eV.", "search": "Paths were searched with the potential PET-MAD (PET-MAD-S 1.6, learned from r²SCAN without spin), with D3(BJ) added. From 24 choices of reacting atoms it relaxed 205 poses with the bonds half made, tried to climb from 32 of them to saddles, and drove the bonds from 20 other starts, and found 8 paths, repeats included. The choices were of these sorts: at an OH bonded to one In and one Zr, with that group's own hydrogen; at an OH bonded to two Zn, with that group's own hydrogen; at an OH bonded to one Ga and one In, with that group's own hydrogen; at an OH bonded to one Ga and one In, with the proton of a neighbour, an OH bonded to one Ga and one In; at an OH bonded to one In and one Zr, with the proton of a neighbour, an OH bonded to one Ga and one In; at an O atom bonded to two In and one Zn, with the proton of a neighbour, an OH bonded to one Ga and one In. A second learned potential made 192 further searches for saddles. The path that is given began as the second potential's proposal. 3 of the lowest paths were then tried in DFT. The record gives one that runs downhill from the gas if there is one, and otherwise the lowest, preferring those without side reactions. A lower path, or another reaction altogether, may exist.", "zero_point_terms": "They are harmonic, from the vibrations of 14 atoms at and around the reacting bonds, with all the others held. Each is for r²SCAN+rVV10's own states, and needn't suit a method whose value is between others.", "warnings": "The optimiser's points go through the program's interface for dynamics, which can warn of a trajectory's energy whenever the search jumps to an unrelated structure. A real change of electronic state at a given structure shows against its single point, and is then listed as a doubt."}, "known_errors": ["This sort of step missed our check against measurements. Against 4 measured apparent activation energies, of silanes with silica's OH and of water with Al–CH₃, with zero-point terms added, r²SCAN+rVV10 was off by 0.27 eV on average (31% of their mean size), and too low in 2. On the same structures the error was 0.26 eV (30%) in HSE06-D3(BJ), 0.28 eV (33%) in rev-vdW-DF2, 0.48 eV (56%) in RPBE. Of 5 differences over 0.3 eV between those cases, r²SCAN+rVV10 had the right sign in 3, and was off by 0.45 eV (55%) on average. One reference was measured in supercritical CO₂, and one is our slope through two measured rates. No barrier of a metal precursor, or on a nitride, was checked. As a rough test of energies, one molecule's ligand exchanges in r²SCAN+rVV10 released this share of a whole cycle's measured heat, which includes the film's condensation: 72% for Al₂O₃.", "In 97 random steps of this kind, searched with one potential, a second search with twice the tries found a path more than 0.1 eV lower, or one with no barrier, in 16, where barriers averaged 0.9 eV. Three slower ones hadn't ended, and neither search can find a mechanism that wasn't among its routes.", "On our structures, mostly of non-metals, VASP's single points repeated 133 of r²SCAN+rVV10's barriers to 0.008 eV on average (1% of their mean size), and 159 reaction energies to 0.012 eV (1%). A finer k-mesh moved such values by under 0.01 eV on average (under 1%), and by 0.17 eV at most.", "Energies are electronic ones, extrapolated to no smearing, with no zero-point, thermal or entropy terms and no spin–orbit coupling. They hold for this slab and coverage, and the slab's size wasn't varied for this case."], "doubts": ["Some of these results are doubtful; see the notes after them."], "reacting_bonds": {"site_and_mechanism": "at an OH bonded to one In and one Zr, with that group's own hydrogen", "bonds_to_form": ["H95–Cl107"], "bonds_to_break": ["O100–H95"], "bonds_free_to_break_or_stay": ["In63–Cl107", "Zr105–Cl107"]}, "outcome": "No saddle was found. The atoms were dragged into the product's bonding, and fell out of it when they were let go. So as far as it was followed, the step needs only the rise to the products apart. The rest of the way to the gas wasn't calculated.", "values": [{"quantity": "rise with no saddle", "definition": "The energy of the products apart less that of the surface before the step. r²SCAN+rVV10 found no saddle on the way. The other methods didn't test for one.", "eV": {"r²SCAN+rVV10": 1.53, "HSE06-D3(BJ)": 1.49, "rev-vdW-DF2": 1.34, "RPBE": 0.98, "ωB97M-V": 1.43, "r²SCAN+rVV10 on a finer k-mesh": 1.55, "r²SCAN+rVV10 in VASP": 1.5}, "agreement": "The slab's 4 methods with dispersion span 0.19 eV, or 12% of r²SCAN+rVV10's value.", "zero_point_term_to_add_eV": {"r²SCAN+rVV10": -0.15}}, {"quantity": "reaction energy", "definition": "The energy of the products apart less that of the surface before the step. It's negative where the step releases energy. The surface after was relaxed from this path's end, and may not be in its lowest form.", "eV": {"r²SCAN+rVV10": 1.53, "HSE06-D3(BJ)": 1.49, "rev-vdW-DF2": 1.34, "RPBE": 0.98, "ωB97M-V": 1.43, "r²SCAN+rVV10 on a finer k-mesh": 1.55, "r²SCAN+rVV10 in VASP": 1.5}, "agreement": "The slab's 4 methods with dispersion agree on the sign, and span 0.19 eV, or 12% of r²SCAN+rVV10's value. RPBE, without dispersion, has the same sign as r²SCAN+rVV10.", "zero_point_term_to_add_eV": {"r²SCAN+rVV10": -0.15}}], "notes": ["A separate search over sites and conformers found no product of this equation alone that lies more than 0.05 eV below this path's."], "states": {"about": "All of these are r²SCAN+rVV10's, unless a key names another method. An atom's number is its place in the cell, and a bonded neighbour is any atom within about 1.3 times the sum of the covalent radii, which at a saddle can be a mere contact. Energies count from the surface before the step, with any arriving gas far away. Stiff vibrations are the harmonic ones above 1300 cm⁻¹, of the atoms around the reacting bonds alone. A slab's gap and edges are those of the whole thin slab at its k-points, surface states and underside included, so they aren't the material's own. Where a molecule has no bound empty level, its LUMO is a state of its box. The dipole is the whole cell's, and is positive where its positive end is on top.", "in_order": [{"state": "the surface before the step", "is": "a minimum", "energy_eV": 0.0, "lengths_Å": {"H95–Cl107": 3.73, "O100–H95": 1.0, "In63–Cl107": 2.63, "Zr105–Cl107": 2.62}, "stiff_vibrations_per_cm": [3008, 3793, 3815], "bonded_neighbours_Å": {"In63": "O68 2.06, O82 2.13, O76 2.16, O100 2.19, O72 2.29, Cl107 2.63", "H95": "O100 1.00", "O100": "H95 1.00, Zr105 2.07, In63 2.19", "Zr105": "O94 1.92, O100 2.07, Cl106 2.35, Cl108 2.45, Cl107 2.62", "Cl107": "Zr105 2.62, In63 2.63"}, "bader_charges_e": {"In63": 1.97, "H95": 0.63, "O100": -1.3, "Zr105": 2.49, "Cl107": -0.69}, "gap_eV": {"r²SCAN+rVV10": 2.23, "HSE06-D3(BJ)": 3.36}, "band_edges_from_the_vacuum_eV": {"r²SCAN+rVV10": {"highest_filled": -7.5, "lowest_empty": -5.28}, "HSE06-D3(BJ)": {"highest_filled": -8.34, "lowest_empty": -4.98}}, "dipole_e_Å": -1.22}, {"state": "the path's start", "is": "a minimum", "energy_eV": 0.24, "lengths_Å": {"H95–Cl107": 2.39, "O100–H95": 0.97, "In63–Cl107": 2.51, "Zr105–Cl107": 4.69}, "other_bonds_since_the_reactants": "Ga70–Cl106 and O74–Zr105 formed"}, {"state": "the path's end", "is": "no minimum, but the point to which the atoms were dragged", "energy_eV": 1.28, "lengths_Å": {"H95–Cl107": 1.29, "O100–H95": 2.71, "In63–Cl107": 4.65, "Zr105–Cl107": 4.53}, "other_bonds_since_the_reactants": "Ga70–Cl106 and O74–Zr105 formed"}, {"state": "the surface after the step", "is": "a minimum", "stiff_vibrations_per_cm": [3804, 3835], "bonded_neighbours_Å": {"In63": "O100 2.04, O68 2.07, O82 2.13, O76 2.15, O72 2.19", "O100": "Zr105 1.88, In63 2.04", "Zr105": "O100 1.88, O94 1.95, O74 2.43, Cl108 2.38, Cl106 2.58"}, "bader_charges_e": {"In63": 1.98, "O100": -1.21, "Zr105": 2.49}, "gap_eV": {"r²SCAN+rVV10": 2.25, "HSE06-D3(BJ)": 3.36}, "band_edges_from_the_vacuum_eV": {"r²SCAN+rVV10": {"highest_filled": -7.56, "lowest_empty": -5.32}, "HSE06-D3(BJ)": {"highest_filled": -8.39, "lowest_empty": -5.03}}, "dipole_e_Å": -1.23, "other_bonds_since_the_reactants": "Ga70–Cl106 and O74–Zr105 formed"}, {"state": "the leaving gas", "is": "a molecule of HCl", "lengths_Å": {"H95–Cl107": 1.28}, "stiff_vibrations_per_cm": [2970], "bonded_neighbours_Å": {"H95": "Cl107 1.28", "Cl107": "H95 1.28"}, "bader_charges_e": {"H95": 0.29, "Cl107": -0.29}, "homo_lumo_gap_eV": {"r²SCAN+rVV10": 7.77, "HSE06-D3(BJ)": 8.29}}]}, "structures": {"about": "Positions in Å of the reacting groups and the atoms that hold them, with the vacuum along +z. The slab is periodic in its plane, so two bonded atoms may be printed a cell apart. The minima and saddles are r²SCAN+rVV10's.", "the path's start": "In63 1.77 2.73 16.38; O68 1.22 1.33 14.98; O72 0.99 4.09 14.60; O74 -1.46 2.04 15.72; O76 3.77 3.66 16.29; O82 1.05 4.56 17.18; O94 -1.50 -0.43 17.17; H95 1.02 1.45 18.53; O100 0.38 1.97 18.02; Zr105 -1.53 1.36 17.84; Cl106 -3.28 3.18 17.79; Cl107 3.14 0.96 17.53; Cl108 -1.90 0.97 20.16", "the surface after the step": "In63 1.71 2.86 16.19; O68 1.57 1.37 14.76; O72 0.99 4.13 14.55; O74 -1.19 2.04 15.58; O76 3.80 3.31 16.34; O82 1.15 4.70 17.10; O94 -1.27 -0.39 17.23; O100 0.89 1.80 17.72; Zr105 -0.94 1.41 17.91; Cl106 -2.74 3.25 17.78; Cl108 -1.23 1.19 20.26"}, "notes_on_the_results": {"doubts": ["Another proposed path, which might be lower, came to nothing in DFT. The path has a hump, at which no saddle was found.", "The path starts where Zr105–Cl107 parted already. No path up to there was converged, so a higher saddle may come first."]}, "run_times": ["search for the lowest product with the learned potential PET-MAD and D3(BJ), 2 runs (108 to 110 atoms): 544 to 571 s each on 16 vCPUs (AMD EPYC, Intel Xeon).", "first guesses at the step's saddles with the learned potential PET-MAD and D3(BJ), 2 runs (108 to 110 atoms): 454 to 613 s each on 16 vCPUs (AMD EPYC).", "relaxations with a learned potential, and not DFT, 2 runs (106 to 108 atoms): 22 to 39 s each on one shared H100.", "checks of the proposed structures with the learned potential PET-MAD and D3(BJ), 3 runs (108 to 110 atoms): 29 to 234 s each on 8 vCPUs (AMD EPYC).", "r²SCAN+rVV10 relaxation in our DFT code, with the learned potential PET-MAD choosing the steps, 11 runs (105 to 108 atoms): 48 to 127 s each on 16 vCPUs (AMD EPYC, Intel Xeon).", "r²SCAN+rVV10 single point in our DFT code, with a search for lower electronic states, 16 runs (105 to 108 atoms): 73 to 433 s each on 16 vCPUs (AMD EPYC, Intel Xeon).", "r²SCAN+rVV10 relaxation of a molecule in our DFT code, with the learned potential PET-MAD choosing the steps, 2 runs (2 to 5 atoms): 13 to 16 s each on 8 vCPUs (AMD EPYC).", "r²SCAN+rVV10 single point of a molecule in our DFT code, with a search for lower electronic states, 3 runs (2 to 5 atoms): 16 to 25 s each on 8 vCPUs (AMD EPYC, Intel Xeon).", "search for the step's paths with the learned potential PET-MAD and D3(BJ) (108 atoms): 3,250 s on 16 vCPUs (Intel Xeon).", "searches for saddles and their ends with a learned potential, and not DFT, 3 runs (108 atoms): 55 to 668 s each on one shared H100.", "r²SCAN+rVV10 search for saddles and their ends in our DFT code, with the learned potential PET-MAD choosing the steps (108 atoms): 3,412 s on 16 vCPUs (AMD EPYC).", "rev-vdW-DF2 single point of a molecule in our DFT code, with a search for lower electronic states (2 atoms): 18 s on 8 vCPUs (Intel Xeon).", "RPBE single point of a molecule in our DFT code, with a search for lower electronic states (2 atoms): 10 s on 8 vCPUs (Intel Xeon).", "HSE06-D3(BJ) single point of a molecule in our DFT code, with a search for lower electronic states (2 atoms): 17 s on 8 vCPUs (Intel Xeon).", "ωB97M-V single point of a molecule in our DFT code, with a search for lower electronic states (2 atoms): 50 s on 8 vCPUs (Intel Xeon).", "rev-vdW-DF2 single point in our DFT code, with a search for lower electronic states, 2 runs (106 to 108 atoms): 42 to 91 s each on 16 vCPUs (AMD EPYC, Intel Xeon).", "RPBE single point in our DFT code, with a search for lower electronic states, 2 runs (106 to 108 atoms): 36 to 46 s each on 16 vCPUs (AMD EPYC).", "HSE06-D3(BJ) single point in our DFT code, with a search for lower electronic states, 2 runs (106 to 108 atoms): 182 to 453 s each on 16 vCPUs (AMD EPYC, Intel Xeon).", "ωB97M-V single point in our DFT code, with a search for lower electronic states, 2 runs (106 to 108 atoms): 496 to 1,675 s each on 16 vCPUs (AMD EPYC, Intel Xeon).", "r²SCAN+rVV10 force constants by finite differences in our DFT code, 2 runs (106 to 108 atoms): 1,121 to 1,436 s each on 16 vCPUs (Intel Xeon).", "r²SCAN+rVV10 force constants by finite differences in our DFT code (2 atoms): 42 s on 8 vCPUs (Intel Xeon)."]}